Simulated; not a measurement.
{"formula": "TlMgF5", "space_group": "C2/c", "property": "relaxed structure and formation energy", "method": {"name": "r²SCAN", "program": "our DFT code", "known_error": "On oxides and halides in our tests, it missed measured formation enthalpies by 0.07 eV per atom and volumes by 1% on average. Its competing phases and elements may have used any of our builds. Put on one zero, their energies agreed within 0.13 meV per atom in nine of ten, but about one magnetic run in fifty ended in another state."}, "notes": ["A learned potential took the relaxation's first steps, and DFT finished it. No distortion of lower symmetry was looked for, except any that an order of spins or orbitals brings, so the crystal may be unstable against one.", "The values with spin–orbit coupling rest on a further run, with no atom moved. All the others leave it out. In our tests on six compounds, our DFT code and VASP differed by 0.01 eV per atom on average in the coupling's effect on the formation energy.", "The hull is built from a list of measured and predicted phases of these elements, in the same method. Most of those were relaxed by a learned potential and then loosely by DFT, which in a few left the potential's cell as it was.", "Without spin–orbit coupling, which lowers free atoms of Tl, Pb, Bi and Po, the cohesive energy is too high.", "A label such as F1 counts that element's sites, in the structure's order.", "The formation energy is relative to hcp Tl, hcp Mg and F₂ molecules.", "Our list of phases has no other structure of this formula, so none was compared.", "The gap of a halide in r²SCAN is typically 25 to 35% too narrow, by our tests."], "values": {"formation_energy_eV_per_atom": -2.767, "energy_above_hull_meV_per_atom": 23, "cohesive_energy_eV_per_atom": 3.94, "band_gap_eV": 3.86, "gap_is_direct": true, "least_direct_gap_eV": 3.86, "density_g_per_cm3": 5.53, "volume_Å3_per_atom": 13.88, "magnetic_order": "none", "formation_energy_with_spin_orbit_eV_per_atom": -2.748, "band_gap_with_spin_orbit_eV": 3.86, "least_direct_gap_with_spin_orbit_eV": 3.88, "dimensions_of_bonding": 3, "is_polar": false, "nearest_neighbours_Å": {"Mg–F": 1.96, "Tl–F": 2.07}, "neighbours": {"Tl": "7 F at 2.07 to 2.38 Å [distorted TlF₇ pentagonal bipyramid]", "Mg": "6 F (2 at 1.96, 2 at 1.97 and 2 at 2.00 Å) [MgF₆ octahedron, angles 82 to 98°]", "F1": "2 Mg at 1.96 Å (145° apart) and 1 Tl at 2.29 Å", "F2": "1 Mg at 2.00 Å and 2 Tl at 2.26 and 2.38 Å", "F3": "1 Mg at 1.97 Å and 1 Tl at 2.07 Å"}, "shortest_distances_of_other_pairs_Å": {"Tl–Mg": 3.43, "Mg–Mg": 3.73, "Tl–Tl": 3.8}, "lowest_mixture_of_other_formulas": [{"formula": "TlF3", "space_group": "Pnma", "share_of_atoms": 0.571, "formation_energy_eV_per_atom": -2.006, "structure_is_from": "the Materials Project"}, {"formula": "MgF2", "space_group": "P4_2/mnm", "share_of_atoms": 0.429, "formation_energy_eV_per_atom": -3.835, "structure_is_from": "the Materials Project"}], "energy_above_that_mixture_meV_per_atom": 23}, "structure": {"cell": {"a": 8.838, "b": 6.479, "c": 7.466, "beta": 114.61}, "sites": [["Tl", "4e", 0, 0.445, 0.25], ["Mg", "4a", 0, 0, 0], ["F", "4e", 0, 0.0912, 0.25], ["F", "8f", 0.0216, 0.3033, 0.9679], ["F", "8f", 0.2426, 0.0447, 0.6301]], "relaxed_in": "r²SCAN", "before_relaxation": {"source": "a calculated one from the Alexandria database", "space_group": "C2/c", "cell": {"a": 8.97, "b": 6.59, "c": 7.589, "beta": 114.75}, "sites": [["Tl", "4e", 0, 0.4459, 0.25], ["Mg", "4a", 0, 0, 0], ["F", "4e", 0, 0.0908, 0.25], ["F", "8f", 0.0188, 0.3027, 0.9675], ["F", "8f", 0.2432, 0.0396, 0.6293]]}}, "notes_on_the_results": {"notes": ["Through its 7 F, Tl shares edges with 2 Tl and 2 Mg, and corners with 4 Mg. Through its 6 F, Mg shares edges with 2 Tl, and corners with 4 Tl and 2 Mg (Mg–F–Mg 145°).", "The relaxed crystal is itself among the listed phases, one from Alexandria.", "No moments survive from a start with parallel spins.", "The band gap is direct, at Γ. The valence bands are as high at the zone-boundary point k = (0.5, 0.5, 0), to within 0.01 eV. Here k is in the reciprocal axes of the conventional cell."]}, "run_times": {"relaxation_and_ground_state": ["The learned potential PET-MAD, first guess at the structure, which DFT may not use (14 atoms): 10 s on 4 vCPUs (AMD EPYC).", "Our DFT code, r²SCAN single point, 2 runs (14 atoms): 5 s (36 k-points) and 8 s (63 k-points, spin-polarised) on 4 vCPUs (AMD EPYC).", "Our DFT code, r²SCAN single point (14 atoms, 245 k-points): 6 s on 16 vCPUs (AMD EPYC).", "Our DFT code, r²SCAN relaxation (14 atoms, 63 k-points, 6 steps): 6 s on 16 vCPUs (AMD EPYC).", "Our DFT code, r²SCAN single point with band energies (14 atoms, 63 k-points, bands at 103 k-points): 8 s on 16 vCPUs (AMD EPYC).", "Our DFT code, r²SCAN single point with band energies (14 atoms, 63 k-points, bands at 31 k-points): 10 s on 4 vCPUs (AMD EPYC).", "Our DFT code, r²SCAN+SOC single point with band energies (14 atoms, 36 k-points, bands at 10 k-points): 7 s on 16 vCPUs (AMD EPYC).", "Together these used 9.4 vCPU-minutes."]}}